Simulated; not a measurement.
{"formula": "SnP2O6", "space_group": "Pbca", "property": "relaxed structure and formation energy", "method": {"name": "r²SCAN+rVV10", "program": "dft", "known_error": "On layered crystals in our tests, it missed measured formation enthalpies by 0.08 eV per atom and volumes by 1.9% on average. Its competing phases and elements may have used any of our builds. Put on one zero, their energies agreed within 0.13 meV per atom in nine of ten, but about one magnetic run in fifty ended in another state."}, "notes": ["A learned potential took the relaxation's first steps, and DFT finished it. No distortion of lower symmetry was looked for, except any that an order of spins or orbitals brings, so the crystal may be unstable against one.", "The values with spin–orbit coupling rest on a further run, with no atom moved. All the others leave it out.", "The hull is built from a list of measured and predicted phases of these elements, in the same method. Most of those were relaxed by a learned potential and then loosely by DFT, which in a few left the potential's cell as it was.", "A label such as P1 counts that element's sites, in the structure's order.", "The formation energy is relative to grey Sn, black P (measured enthalpies usually start from red P or else from white P, which lies higher) and O₂ molecules.", "The relaxed crystal is itself among the listed phases, one from the Materials Project.", "The gap in r²SCAN+rVV10 is typically 20 to 30% too narrow, by our tests."], "values": {"formation_energy_eV_per_atom": -2.151, "energy_above_hull_meV_per_atom": 23, "cohesive_energy_eV_per_atom": 5.22, "band_gap_eV": 4.06, "gap_is_direct": true, "least_direct_gap_eV": 4.06, "density_g_per_cm3": 3.41, "volume_Å3_per_atom": 14.99, "magnetic_order": "none", "formation_energy_with_spin_orbit_eV_per_atom": -2.147, "band_gap_with_spin_orbit_eV": 4.05, "least_direct_gap_with_spin_orbit_eV": 4.05, "dimensions_of_bonding": 2, "is_polar": false, "nearest_neighbours_Å": {"P–O": 1.49, "Sn–O": 2.16}, "neighbours": {"Sn": "4 O (2 at 2.16, 1 at 2.26 and 1 at 2.42 Å) [SnO₄, all to one side, with angles of 77 to 151°]", "P1 and P2": "4 O at 1.49 to 1.60 Å", "O1, O3 and O4": "1 P at 1.49 to 1.50 Å and 1 Sn at 2.16 to 2.26 Å (P–O–Sn 128 to 141°)", "O2 and O5": "2 P at 1.59 to 1.60 Å (127 to 129° apart)", "O6": "1 P at 1.49 Å and 1 Sn at 2.42 Å (P–O–Sn 132°)"}, "lowest_mixture_of_other_formulas": [{"formula": "SnP2O7", "space_group": "P-1", "share_of_atoms": 0.794, "formation_energy_eV_per_atom": -2.277, "structure_is_from": "the Materials Project"}, {"formula": "Sn2P2O7", "space_group": "P-1", "share_of_atoms": 0.175, "formation_energy_eV_per_atom": -2.099, "structure_is_from": "the Materials Project"}, {"formula": "P", "share_of_atoms": 0.032}], "energy_above_that_mixture_meV_per_atom": 23}, "measured": ["Measured on Sn(PO3)2 (amorphous): density 3.38 g/cm³ (296 K)."], "structure": {"cell": {"a": 7.329, "b": 9.11, "c": 16.162}, "sites": [["Sn", "8c", 0.0448, 0.0045, 0.1878], ["P", "8c", 0.115, 0.7024, 0.0793], ["P", "8c", 0.2306, 0.7434, 0.9103], ["O", "8c", 0.0711, 0.6551, 0.4007], ["O", "8c", 0.0951, 0.1576, 0.4323], ["O", "8c", 0.1309, 0.6337, 0.5866], ["O", "8c", 0.1918, 0.6118, 0.1474], ["O", "8c", 0.2005, 0.6512, 0.9937], ["O", "8c", 0.2246, 0.1396, 0.8424]], "relaxed_in": "r²SCAN+rVV10", "before_relaxation": {"source": "a calculated one from the Materials Project", "space_group": "Pbca", "cell": {"a": 7.353, "b": 9.239, "c": 16.326}, "sites": [["Sn", "8c", 0.0426, 0.0053, 0.1861], ["P", "8c", 0.1185, 0.7056, 0.0793], ["P", "8c", 0.2339, 0.7443, 0.9109], ["O", "8c", 0.0782, 0.6536, 0.4003], ["O", "8c", 0.0901, 0.1606, 0.4313], ["O", "8c", 0.1326, 0.6332, 0.5872], ["O", "8c", 0.1977, 0.616, 0.1456], ["O", "8c", 0.2022, 0.657, 0.9942], ["O", "8c", 0.2242, 0.1391, 0.845]]}}, "notes_on_the_results": {"notes": ["Through its 4 O, Sn shares corners with 4 P. Through its 4 O, each P shares corners with 2 Sn and 2 P (P–O–P 127 to 129°).", "The strongest bonds, judged by their lengths, form layers, and the shortest contact between those is Sn–O at 3.29 Å.", "Another structure of this formula, one from the Materials Project in space group P2_1/c, lies 3 meV per atom above the crystal, which counts as a tie, and its volume is about 7% smaller.", "No moments survive from a start with parallel spins.", "The band gap is direct, at Γ."]}, "run_times": {"relaxation_and_ground_state": ["The learned potential PET-MAD, first guess at the structure, which DFT may not use (72 atoms): 27 s on 4 vCPUs (Intel Xeon).", "r²SCAN+rVV10 single point (72 atoms, 8 k-points, spin-polarised): 75 s on 4 vCPUs (Intel Xeon 6975P-C).", "r²SCAN+rVV10 relaxation (72 atoms, 8 k-points, 14 steps): 8 s on one H100 GPU.", "r²SCAN+rVV10 relaxation (72 atoms, 40 k-points, 2 steps): 24 s on 16 vCPUs (AMD EPYC).", "r²SCAN+rVV10 single point with band energies, 2 runs (72 atoms, 12 k-points): 15 s (bands at 4 k-points) and 28 s (bands at 28 k-points) on 16 vCPUs.", "r²SCAN+rVV10 single point (72 atoms, 8 k-points): 27 s on 4 vCPUs (Intel Xeon 6975P-C).", "r²SCAN+rVV10+SOC single point with band energies (72 atoms, 8 k-points, bands at 11 k-points): 69 s on 16 vCPUs (AMD EPYC).", "Together these used 45 vCPU-minutes and 8 s of an H100."]}}